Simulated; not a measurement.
{"formula": "CdIn2SnAs4", "space_group": "I-42m", "property": "lattice thermal conductivity", "of": {"temperature_K": 300}, "method": {"name": "the phonons' Boltzmann equation with three-phonon, four-phonon and isotope scattering but none by electrons, and wave-like tunnelling between branches, on forces from r²SCAN+rVV10", "program": "The DFT code, phono3py 4.13 and FourPhonon 1.3, with our own scripts for the force constants", "known_error": "In our test of r²SCAN near 300 K on 44 crystals that are bonded in three dimensions, it lay typically 13% above single crystals' measured values and 50% above polycrystals', and one in ten was off by a factor of 2. None of those was a metal or a magnet, or held hydrogen."}, "notes": ["The crystal is taken as perfectly ordered, and any mixing of its elements on one kind of site, as in a solid solution, would usually lower the conductivity, and greatly if their masses differ widely.", "The conductivity is a mean over directions, for the perfect lattice as it is at 0 K, whether or not that survives to this temperature.", "The force constants were fitted to the forces in 140 randomly displaced supercells, without the long-range forces of Born charges, which need a gap.", "The strongest bonds set the cubic forces' share, which says little of a loosely held atom.", "The carriers' medians are weighted by the heat that each mode carries, and that of the free path needn't be the product of the other two. These medians follow whichever modes still carry the heat, so more scattering can raise them.", "Branches are counted from the lowest at each wavevector.", "The phonons' mesh has 1,210 wavevectors, and a listed mode's share of the heat is that of all its equivalent wavevectors together. The modes nearest Γ also stand for the longer waves that the mesh misses, so their shares, and those of the lowest frequencies, depend on the mesh. The four-phonon rates are sampled at random, so the lifetime and share of a mode that is scattered mostly that way can be far off.", "Tunnelling between branches is in the conductivity, and is left out of the shares of the heat and of the medians.", "The grains' walls are taken to scatter every phonon. The values by axis within one grain have the bulk crystal's tunnelling.", "The heat capacity and the diffusivity too are the vibrations' alone.", "The supercells' electrons are smeared by 0.2 eV, which weakens any anomaly that comes from the Fermi surface.", "Wavevectors q are in the reciprocal axes of the conventional cell.", "The values leave out spin–orbit coupling."], "caution": "Some of these results are doubtful; see the notes after them.", "values": {"conductivity_W_per_m_K": 12, "conductivity_by_axis_W_per_m_K": {"a": 12, "b": 12, "c": 12}, "isotopically_pure_conductivity_W_per_m_K": 12, "conductivity_in_100_nm_grains_W_per_m_K": 4.3, "conductivity_by_axis_within_one_100_nm_grain_W_per_m_K": {"a": 4.3, "b": 4.3, "c": 4.1}, "frequency_below_which_heat_is_carried_in_100_nm_grains_cm-1": {"50%": 46, "90%": 113}, "percent_of_heat_by_the_lowest_three_branches_in_100_nm_grains": 52, "lattice_thermal_diffusivity_mm2_per_s": 8.6, "isochoric_heat_capacity_MJ_per_m3_K": 1.41, "heat_carriers": {"median_free_path_nm": 300, "median_speed_km_per_s": 2.1, "median_lifetime_ps": 140, "percent_of_heat_capacity_that_carries_half_the_heat": 0.67}, "frequency_below_which_heat_is_carried_cm-1": {"50%": 31, "90%": 76}, "percent_of_heat_by_frequency_cm-1": {"0 to 20": 26, "20 to 40": 46, "40 to 60": 13, "60 to 80": 6, "80 to 100": 3, "100 to 120": 3, "over 120": 3}, "percent_of_heat_by_branch": {"1": 29, "2": 32, "3": 19, "4": 2, "5": 2, "6": 3, "7 to 24": 14}, "modes_that_carry_the_most_heat": [{"branch": 2, "at": "q = (1/11, 0, 0)", "equivalent_wavevectors": 4, "frequency_cm-1": 12, "speed_km_per_s": 2.4, "lifetime_ps": 860, "percent_of_heat": 4.5}, {"branch": 3, "at": "q = (1/11, 0, 0)", "equivalent_wavevectors": 4, "frequency_cm-1": 19, "speed_km_per_s": 3.8, "lifetime_ps": 330, "percent_of_heat": 4.2}, {"branch": 3, "at": "q = (1/11, 1/11, 0)", "equivalent_wavevectors": 4, "frequency_cm-1": 29, "speed_km_per_s": 4.0, "lifetime_ps": 290, "percent_of_heat": 3.6}, {"branch": 1, "at": "q = (1/11, 0, 0)", "equivalent_wavevectors": 4, "frequency_cm-1": 12, "speed_km_per_s": 2.4, "lifetime_ps": 650, "percent_of_heat": 3.2}, {"branch": 2, "at": "q = (1/11, 0, 1/5)", "equivalent_wavevectors": 8, "frequency_cm-1": 18, "speed_km_per_s": 2.4, "lifetime_ps": 340, "percent_of_heat": 3.2}, {"branch": 3, "at": "q = (1/11, 0, 1/5)", "equivalent_wavevectors": 8, "frequency_cm-1": 31, "speed_km_per_s": 4.0, "lifetime_ps": 120, "percent_of_heat": 3.0}, {"branch": 3, "at": "q = (0, 0, 1/5)", "equivalent_wavevectors": 2, "frequency_cm-1": 21, "speed_km_per_s": 3.8, "lifetime_ps": 370, "percent_of_heat": 2.7}, {"branch": 1, "at": "q = (1/11, 0, 1/5)", "equivalent_wavevectors": 8, "frequency_cm-1": 12, "speed_km_per_s": 1.7, "lifetime_ps": 420, "percent_of_heat": 1.9}], "heat_capacity_weighted_anharmonic_linewidth_percent_of_frequency": 1.1, "cubic_forces_at_classical_thermal_displacements_percent_of_harmonic": 19, "four_phonon_percent_of_heat_carrying_phonons_scattering": 24, "tunnelling_percent_of_conductivity": 1}, "structure": {"cell": {"a": 6.101, "c": 12.059}, "sites": [["Cd", "2a", 0, 0, 0], ["In", "4d", 0, 0.5, 0.25], ["Sn", "2b", 0, 0, 0.5], ["As", "8i", 0.248, 0.248, 0.3757]], "relaxed_in": "r²SCAN+rVV10", "starting_structure": "a calculated one, made by putting other elements into a structure from the Materials Project or the Crystallography Open Database and relaxing it with the learned potential PET-OMat"}, "ground_state": {"method": "r²SCAN+rVV10", "program": "dft", "energy_above_hull_meV_per_atom": 1, "magnetic_order": "none"}, "notes_on_the_results": {"notes": ["In r²SCAN+rVV10 the crystal has no gap, or one of under 0.1 eV. Heat that electrons carry, which is most of a good metal's, is left out, and so is their scattering of phonons. In our test, InAs, InSb and black phosphorus, whose calculated gaps are under 0.1 eV, came within 13% of their measured conductivities. Cu, TiC and θ-TaN came within 15% of the lattice's part in published calculations that have that scattering, but W was 4 times as high. Al was about 2 to 3.5 times as high as published even without it. TiN, HfN, TaC and NbC, which were checked for their high values, were 4 to 9 times as high as published lattice parts.", "The conductivity would be 42% higher without four-phonon scattering, and unchanged in the relaxation-time approximation.", "Our own correction for the longest sound waves, which phono3py's mesh samples poorly, gives 14% of the conductivity.", "By the fitted force constants, the lowest optical mode at Γ is 47 cm⁻¹, moving the atoms mostly perpendicular to c, with 33% of its kinetic energy on In, 32% on Cd and 30% on As; and the lowest mode of the waves that double the cell, at q = (1/2, 1/2, 0), is 40 cm⁻¹, moving the atoms mostly perpendicular to c, with 42% of its kinetic energy on Cd, 34% on As and 23% on Sn. Under 40 cm⁻¹ the fit can be off by tens of cm⁻¹, and can hide a weak instability.", "A separate calculation of its harmonic spectrum, by frozen waves, found no imaginary mode at its own wavevectors.", "The remaining notes are on the crystal's structure and ground state.", "The ground state's bands, in r²SCAN+rVV10, touch or overlap only slightly, and that functional can close a real gap."]}, "run_times": {"this_property": ["Drawing of randomly displaced supercells: 1 s on 4 vCPUs (AMD EPYC).", "r²SCAN+rVV10 single point, 144 runs: from 12 s (32 atoms, 16 k-points) to 76 s (40 atoms, 60 k-points) on 16 vCPUs, summing to 73 min.", "phono3py and FourPhonon, phonon Boltzmann transport with three-phonon scattering and randomly sampled four-phonon processes, after a fit of force constants to given forces (8 atoms, 1,210 three-phonon q-points): 3.1 min on 16 vCPUs (Intel Xeon).", "Together these used 20 vCPU-hours."]}}